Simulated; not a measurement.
{"formula": "Sc4CoAl3", "space_group": "P4/mmm", "property": "relaxed structure and formation energy", "method": {"name": "r²SCAN", "program": "dft", "known_error": "On magnetic metals in our tests, it missed measured formation enthalpies by 0.08 eV per atom and volumes by 2% on average. Its competing phases and elements may have used any of our builds. Put on one zero, their energies agreed within 0.13 meV per atom in nine of ten, but about one magnetic run in fifty ended in another state."}, "notes": ["A learned potential took the relaxation's first steps, and DFT finished it. No distortion of lower symmetry was looked for, except any that an order of spins or orbitals brings, so the crystal may be unstable against one.", "The hull is built from a list of measured and predicted phases of these elements, in the same method. Most of those were relaxed by a learned potential and then loosely by DFT, which in a few left the potential's cell as it was.", "In our tests the cohesive energies of 22 transition metals missed by 0.4 eV per atom on average, and a compound carries its elements' errors in proportion.", "The states at the Fermi level are averaged over about 0.1 eV.", "A label such as Sc1 counts that element's sites, in the structure's order.", "The formation energy is relative to hcp Sc (ferromagnetic in r²SCAN, unlike the real metal; the moments lower that metal by about 40 meV per Sc atom), ferromagnetic fcc Co (lower in r²SCAN than its usual form) and fcc Al.", "Our list of phases has no other structure of this formula, so none was compared.", "r²SCAN puts the magnetic metals Cr, Fe and Co too low in energy beside many of their compounds, so one that has been made can seem unstable, most of all where that element is among its competing phases. In our tests, the formation energies of CoSb, Co₂P, Zr₂Co, HfCo₂, FeGe, FeSi and Cr₃Si lay about 0.1 to 0.2 eV per atom above measured ones, but those of Pt's alloys with Cr or Fe (CrPt₃, FePt, FePt₃ and Fe₃Pt) lay about as far below.", "r²SCAN can give a metal moments that are too large, or that the real one lacks, and can choose the wrong order."], "caution": "Some of these results are doubtful; see the notes after them.", "structure": {"cell": {"a": 3.28, "c": 13.658}, "sites": [["Sc", "2g", 0, 0, 0.1091], ["Sc", "2g", 0, 0, 0.3692], ["Co", "1c", 0.5, 0.5, 0], ["Al", "1d", 0.5, 0.5, 0.5], ["Al", "2h", 0.5, 0.5, 0.2392]], "relaxed_in": "r²SCAN", "before_relaxation": {"source": "a calculated one from the Alexandria database", "space_group": "P4/mmm", "cell": {"a": 3.25, "c": 13.836}, "sites": [["Sc", "2g", 0, 0, 0.1066], ["Sc", "2g", 0, 0, 0.3683], ["Co", "1c", 0.5, 0.5, 0], ["Al", "1d", 0.5, 0.5, 0.5], ["Al", "2h", 0.5, 0.5, 0.2378]]}}, "values": {"formation_energy_eV_per_atom": -0.457, "energy_above_hull_meV_per_atom": 0, "cohesive_energy_eV_per_atom": 4.41, "band_gap_eV": 0.0, "states_at_fermi_level_per_eV_per_atom": 0.36, "unenhanced_sommerfeld_coefficient_mJ_per_K2_per_mol_of_atoms": 0.86, "density_g_per_cm3": 3.61, "volume_Å3_per_atom": 18.37, "magnetic_order": "ferromagnetic", "kind_of_order_is_decided_in_this_method": false, "net_moment_μB_per_formula_unit": 0.71, "dimensions_of_bonding": 3, "is_polar": false, "nearest_neighbours_Å": {"Sc–Co": 2.76, "Sc–Al": 2.92}, "neighbours": {"Sc1": "4 Co at 2.76 Å, 4 Al at 2.92 Å and 6 Sc (1 at 2.98, 4 at 3.28 and 1 at 3.55 Å)", "Sc2": "8 Al (4 at 2.92 and 4 at 2.93 Å) and 6 Sc (4 at 3.28, 1 at 3.55 and 1 at 3.57 Å)", "Co": "8 Sc at 2.76 Å, 2 Al at 3.27 Å and 4 Co at 3.28 Å", "Al1": "8 Sc at 2.93 Å and 4 Al at 3.28 Å", "Al2": "8 Sc at 2.92 Å, 1 Co at 3.27 Å and 4 Al at 3.28 Å"}, "lowest_mixture_of_other_formulas": [{"formula": "Sc2CoAl", "space_group": "P4/mmm", "share_of_atoms": 0.5, "formation_energy_eV_per_atom": -0.435, "structure_is_from": "Alexandria"}, {"formula": "ScAl", "space_group": "Pbam", "share_of_atoms": 0.5, "formation_energy_eV_per_atom": -0.479, "structure_is_from": "OQMD"}], "energy_above_that_mixture_meV_per_atom": 0}, "notes_on_the_results": {"notes": ["The relaxed crystal is itself among the listed phases, one from Alexandria.", "The magnetic order is undecided, since the lowest states are too close to rank with confidence."]}, "run_times": {"relaxation_and_ground_state": ["The learned potential PET-OMat, first guess at the structure, which DFT may not use (8 atoms): 12 s on 4 vCPUs (AMD EPYC).", "r²SCAN single point, 8 runs: from 9 s (8 atoms, 256 k-points, light settings) to 39 s (8 atoms, 676 k-points, spin-polarised) on 4 vCPUs (AMD EPYC), summing to 2.5 min.", "r²SCAN single point, 6 runs (spin-polarised): from 11 s (16 atoms, 128 k-points, light settings) to 26 s (32 atoms, 121 k-points, light settings) on 16 vCPUs (AMD EPYC), summing to 1.9 min.", "r²SCAN relaxation, 2 runs (8 atoms, spin-polarised, 6 steps): 14 s (288 k-points) and 32 s (676 k-points) on 16 vCPUs (AMD EPYC).", "r²SCAN single point with band energies (8 atoms, 676 k-points, bands at 162 k-points, spin-polarised): 9 s on 16 vCPUs (AMD EPYC).", "Together these used 56 vCPU-minutes."]}}